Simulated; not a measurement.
{"formula": "Ni5MnO4(BO3)2", "space_group": "Pmc2_1", "property": "magnetic ground state among collinear orders", "method": {"name": "r²SCAN+U (U = 2.4 eV on Ni and 1.7 eV on Mn)", "program": "dft", "known_error": "On oxides and halides with a U in our tests, it told rightly whether a magnet has a net moment or is an antiferromagnet in 158 of 184, missed measured ordered moments by 0.3 μB on average, and gave an order to 10 of 11 that really have none. Its competing phases and elements may have used any of our builds. Put on one zero, their energies agreed within 0.13 meV per atom in nine of ten, but about one magnetic run in fifty ended in another state."}, "notes": ["The moments are spins alone, and a site's is that within a sphere whose radius is about 0.4 of its atom's shortest bond.", "A label such as Ni1 counts that element's sites, in the structure's order.", "The polarisation is averaged over about 0.1 eV."], "caution": "Some of these results are doubtful; see the notes after them.", "values": {"magnetic_order": "ferrimagnetic", "kind_of_order_is_decided_in_this_method": false, "net_moment_μB_per_formula_unit": 5.0, "magnetisation_T": 0.35, "site_moments_μB": {"Ni1": 1.64, "Ni2": -1.7, "Ni3": -1.7, "Ni4": 1.44, "Ni5": 1.65, "Mn": 3.27, "O2": -0.1, "O3": -0.11, "O4": 0.05, "O7": 0.08, "O9": 0.04, "O10": -0.06}, "spin_polarisation_at_fermi_level_percent": 100, "whole_band_gap_of_the_insulating_spin_eV": 2.86, "list_of_orders": [{"order": "the ground state's order (spins opposed in all of the Ni2–Ni4 pairs at 2.96 Å, all of the Ni3–Ni5 pairs at 3.05 Å, none of the Ni1–Ni5 pairs at 3.10 Å, none of the Ni4–Ni5 pairs at 4.02 Å and none of the Mn–Ni5 pairs at 4.08 Å)", "energy_meV_per_magnetic_atom": -6.7}, {"order": "spins opposed in all of the Ni2–Ni4 pairs at 2.96 Å, none of the Ni3–Ni5 pairs at 3.05 Å, none of the Ni1–Ni5 pairs at 3.10 Å, none of the Ni4–Ni5 pairs at 4.02 Å and none of the Mn–Ni5 pairs at 4.08 Å", "energy_meV_per_magnetic_atom": -6.1}, {"order": "spins opposed in none of the Ni2–Ni4 pairs at 2.96 Å, all of the Ni3–Ni5 pairs at 3.05 Å, none of the Ni1–Ni5 pairs at 3.10 Å, none of the Ni4–Ni5 pairs at 4.02 Å and none of the Mn–Ni5 pairs at 4.08 Å", "energy_meV_per_magnetic_atom": -5.0}, {"order": "parallel spins", "energy_meV_per_magnetic_atom": 0}, {"order": "Mn opposed to Ni (spins opposed in none of the Ni2–Ni4 pairs at 2.96 Å, none of the Ni3–Ni5 pairs at 3.05 Å, none of the Ni1–Ni5 pairs at 3.10 Å, none of the Ni4–Ni5 pairs at 4.02 Å and all of the Mn–Ni5 pairs at 4.08 Å)", "energy_meV_per_magnetic_atom": 11.3}, {"order": "spins opposed in half of the Ni2–Ni4 pairs at 2.96 Å, half of the Ni3–Ni5 pairs at 3.05 Å, half of the Ni1–Ni5 pairs at 3.10 Å, all of the Ni4–Ni5 pairs at 4.02 Å and all of the Mn–Ni5 pairs at 4.08 Å", "energy_meV_per_magnetic_atom": 12.5}]}, "structure": {"cell": {"a": 2.959, "b": 9.141, "c": 12.315}, "sites": [["Ni", "2a", 0, 0.2441, 0], ["Ni", "2a", 0, 0.2456, 0.2782], ["Ni", "2a", 0, 0.2477, 0.5613], ["Ni", "2b", 0.5, 0.0093, 0.1656], ["Ni", "2b", 0.5, 0.2451, 0.779], ["Mn", "2b", 0.5, 0.4911, 0.3946], ["B", "2b", 0.5, 0.0265, 0.419], ["B", "2b", 0.5, 0.4761, 0.1412], ["O", "2a", 0, 0.1349, 0.7013], ["O", "2a", 0, 0.141, 0.137], ["O", "2a", 0, 0.3621, 0.4228], ["O", "2a", 0, 0.3702, 0.8591], ["O", "2b", 0.5, 0.1016, 0.3224], ["O", "2b", 0.5, 0.1009, 0.5158], ["O", "2b", 0.5, 0.1255, 0.9198], ["O", "2b", 0.5, 0.3741, 0.6398], ["O", "2b", 0.5, 0.399, 0.0446], ["O", "2b", 0.5, 0.3991, 0.2375]], "relaxed_in": "r²SCAN+U (U = 2.4 eV on Ni and 1.7 eV on Mn)", "starting_structure": "a calculated one from the Materials Project"}, "ground_state": {"method": "r²SCAN+U", "program": "dft", "energy_above_hull_meV_per_atom": 3}, "notes_on_the_results": {"notes": ["By their coarse meshes of k-points, the list's energies can be several meV off.", "The magnetic order is undecided, since the lowest states are too close to rank with confidence. One of them has a net moment of 9.0 μB per formula unit, and the values are for another. Spins are parallel out to 2.80 Å, and opposed in all of the Ni2–Ni4 pairs at 2.96 Å and in all of the Mn–Ni2 pairs at 3.05 Å. The pairs that O bridges at over 140° are Ni–O–Ni at 4.01 Å (163°), all parallel; and Mn–O–Ni at 4.07 Å (165°), all parallel.", "This is the lowest state found from 54 collinear starts. The list's distances and energies, per Ni or Mn atom, are from rougher runs with fewer k-points, on the structure relaxed from parallel spins. With the two compared states relaxed and with the full k-points, this state lies 7.2 meV per Ni or Mn atom below parallel spins. The list leaves out further states, from −4.3 up.", "The electrons with a U may settle in several states, and this is the lowest that a search found in this cell.", "The ground state's Fermi level lies about 1.7 eV below a gap of about 0.7 eV, with 4 holes between them for every 36 atoms. It is a half-metal, with its gap in the minority spin.", "The crystal comes out as a metal with its U, which suits insulators: a U favours moments, and an order of charges or orbitals that would open a gap can be missed."]}}